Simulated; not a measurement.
{"formula": "MgCl2", "space_group": "P-3m1", "property": "dielectric response", "method": {"name": "r²SCAN perturbation theory for the field, and r²SCAN+rVV10 finite displacements for the vibrations, at 0 K", "program": "dft", "known_error": "In our tests against measurements, in r²SCAN, electronic permittivities of main-group and closed-shell compounds were typically 4% too high (65 crystals), and static ones under 20 were 4% off (85, mostly measured at room temperature)."}, "notes": ["The indices and the reflectance, at normal incidence, hold well below the gap and above the vibrations, and the polarisability is by Clausius and Mossotti's relation. A single permittivity is a mean over directions, and the single index and the reflectance follow from the mean electronic permittivity. The principal indices are listed lowest first, and the birefringence is their spread.", "Tensors have x along a and y in the plane of a and b, and a Born tensor is that of the atom at its site's listed position, with a row for each direction of the field.", "The listed frequencies are harmonic, at Γ and transverse, with each degenerate set given once. Stability away from Γ wasn't calculated.", "The remaining notes are on the crystal's structure and ground state.", "The gap of a halide in r²SCAN+rVV10 is typically 25 to 35% too narrow, by our tests."], "values": {"static_permittivity": 5.2, "electronic_permittivity": 2.76, "ionic_permittivity": 2.44, "refractive_index": 1.66, "principal_refractive_indices": [1.617, 1.684, 1.684], "birefringence": 0.067, "reflectance_below_the_gap": 0.062, "electronic_polarisability_Å3_per_formula_unit": 5.85, "static_permittivity_tensor": [[6.09, 0, 0], [0, 6.09, 0], [0, 0, 3.42]], "electronic_permittivity_tensor": [[2.84, 0, 0], [0, 2.84, 0], [0, 0, 2.61]], "born_charges_e": [{"site": "Mg", "mean": 2.02, "tensor": [[2.26, 0, 0], [0, 2.26, 0], [0, 0, 1.55]]}, {"site": "Cl", "mean": -1.01, "tensor": [[-1.13, 0, 0], [0, -1.13, 0], [0, 0, -0.78]]}], "infrared_active_frequencies_cm-1": [254, 351], "permittivity_that_each_adds": [2.17, 0.27], "other_optical_frequencies_cm-1": [163, 247], "highest_polar_longitudinal_frequency_cm-1": 401}, "measured": ["Measured on MgCl2 (R-3m): refractive index 1.59 (298 K).", "Measured on MgCl2 (R-3m): refractive index 1.675 (at 589 nm).", "Measured on MgCl2 (chloromagnesite): refractive index 1.675 (at 589 nm, single value)."], "structure": {"cell": {"a": 3.622, "c": 5.83}, "sites": [["Mg", "1a", 0, 0, 0], ["Cl", "2d", "1/3", "2/3", 0.2347]], "relaxed_in": "r²SCAN+rVV10", "starting_structure": "a measured one from the Crystallography Open Database"}, "ground_state": {"method": "r²SCAN+rVV10", "program": "dft", "energy_above_hull_meV_per_atom": 0, "magnetic_order": "none"}, "notes_on_the_results": {"notes": ["Of the 2.44 that the ions add to the mean permittivity, 2.17 comes from the vibration at 254 cm⁻¹ (kinetic energy 74% Mg and 26% Cl) and 0.27 from that at 351 cm⁻¹ (74% Mg and 26% Cl). The polar vibrations' mean frequency, weighted by what each adds and taken over inverse squares, is 261 cm⁻¹.", "The lowest optical vibration's kinetic energy is 100% Cl, and the highest one's 74% Mg and 26% Cl.", "The structure's symmetry forbids piezoelectricity."]}, "run_times": {"this_property": ["r²SCAN+rVV10 finite-difference Γ-point phonons with their ground state (3 atoms, 196 k-points): 15 s on 4 vCPUs (Intel Xeon).", "r²SCAN DFPT permittivity and Born charges with their ground state (3 atoms, 196 k-points, further k-points of its own for the field's response): 12 s on 4 vCPUs (AMD EPYC).", "Together these used 1.8 vCPU-minutes."]}}